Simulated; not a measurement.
{"material": "amorphous Y₀.₉B₀.₁O₁.₂₉N₀.₁₄ on 4H-SiC", "family": "amorphous insulators on GaN and silicon carbide", "design": {"channel": "4H-SiC", "host": "Y", "guest": "B", "share": 0.1, "nitrogen": 0.1}, "what": "one cell of amorphous Y₀.₉B₀.₁O₁.₂₉N₀.₁₄", "formula": "Y38B4N6O54", "method": "Quenched from the melt with the learned potential PET-MAD, which also gave the vibrations, and relaxed with its cell in r²SCAN (our DFT code). The gap with vibrations is from one snapshot, so its difference from the gap at rest is noisy. A gap is at Γ. It passes over one filled level for every 20 anions, and up to as many empty ones that are spread over fewer than ten atoms. The optical permittivity is from r²SCAN in VASP.", "check_against_measurements": {"summary": "Barriers for holes were compared with 18 photoemission values from three groups, mostly of simple oxides on GaN. A change of insulator within one group's values was 0.63 eV off, against 1.03 eV for predicting no change, but among the metal oxides alone it was hardly better than predicting no change. Barriers for electrons failed the same check (1.6 eV off, no better than no change), and oxynitrides, the interface's own dipole and the other properties are unchecked.", "properties": {"barrier for holes": {"bar": "missed, with an error in a change of 0.63 eV, where 0.5 was allowed and predicting no change gives 1.03", "least_change_taken_as_resolved": "0.65 eV"}}, "failed": {"barrier for electrons": "an error in a change of 1.63 eV, against a bar of 0.50 and 1.60 for predicting no change"}}, "known_limit": "Against 12 measured cases on GaN and SiC, ten of this method's conduction edges were within about 0.8 eV, as often high as low. MgO's was about 3 eV too low, and that of an oxide of Al and Ti 1.5 eV too high. So a change in the barrier for electrons between insulators was no better than predicting none.", "caveats": ["By our own rule, a cell is partly crystallised if its cations' strongest Bragg peak is over half a perfect crystal's. Glassy ones have 0.15 to 0.4 of it, and some lie between.", "The hybrid's gaps of these glasses can miss those of real films by about 2 eV either way. Silica's is 9.9 eV against a measured 8.9 (Afanas'ev and Stesmans, 2000), and MgO's barriers on GaN are 2.3 eV for holes and 0.1 for electrons, against a measured 1.2 and 2.8 (Supardan and colleagues, 2019)."], "quench_ps": 13.8, "partly_crystallised": false, "density_g_cm3": 4.894, "optical_permittivity_zz": 3.923, "gap_ev": {"r2scan": 3.599, "hse06": 4.42, "dielectric_dependent_pbe0": 5.186, "dielectric_dependent_pbe0_with_vibrations": 5.241}, "cations": {"B": {"anions_around": 2.75, "median_bond_angstrom": 1.385}, "Y": {"anions_around": 6.289, "median_bond_angstrom": 2.305}}, "largest_force_left_ev_angstrom": 0.034, "structure_from_learned_potential": {"lattice_angstrom": [[11.409, 0.0, 0.0], [0.0, 11.409, 0.0], [0.0, 0.0, 11.409]], "sites_fractional": [["O", 0.2346, 0.2586, 0.7681], ["O", 0.1351, 0.082, 0.2788], ["Y", 0.1281, 0.4934, 0.7664], ["O", 0.679, 0.0611, 0.2654], ["Y", 0.4808, 0.4346, 0.3565], ["Y", 0.4616, 0.1248, 0.5449], ["N", 0.5454, 0.4956, 0.7929], ["Y", 0.2199, 0.964, 0.4302], ["O", 0.0432, 0.583, 0.9305], ["O", 0.2107, 0.3112, 0.0807], ["Y", 0.3622, 0.9393, 0.0488], ["O", 0.9862, 0.1251, 0.7239], ["Y", 0.0681, 0.4525, 0.075], ["O", 0.6437, 0.0405, 0.5233], ["O", 0.2133, 0.8477, 0.1372], ["Y", 0.9586, 0.4554, 0.5082], ["Y", 0.6062, 0.6867, 0.1329], ["Y", 0.81, 0.9305, 0.3871], ["O", 0.4956, 0.5809, 0.021], ["Y", 0.2819, 0.9145, 0.7452], ["O", 0.4195, 0.6201, 0.3936], ["Y", 0.3523, 0.4506, 0.0507], ["Y", 0.8589, 0.2223, 0.0264], ["B", 0.7546, 0.0668, 0.1723], ["O", 0.5705, 0.8356, 0.8053], ["O", 0.9604, 0.5876, 0.1782], ["O", 0.4122, 0.9374, 0.459], ["O", 0.1992, 0.7679, 0.3919], ["N", 0.0584, 0.6391, 0.6281], ["N", 0.4693, 0.0042, 0.7143], ["Y", 0.2822, 0.2226, 0.2853], ["N", 0.4641, 0.8204, 0.1738], ["O", 0.7426, 0.3008, 0.8762], ["Y", 0.7059, 0.2315, 0.4421], ["N", 0.1016, 0.3122, 0.421], ["O", 0.4933, 0.2848, 0.9541], ["O", 0.7468, 0.8034, 0.0783], ["O", 0.6285, 0.4404, 0.478], ["O", 0.2885, 0.1515, 0.4672], ["N", 0.1206, 0.8003, 0.7829], ["Y", 0.5481, 0.8505, 0.5889], ["Y", 0.0442, 0.9584, 0.151], ["Y", 0.8226, 0.0564, 0.632], ["B", 0.0902, 0.7249, 0.7003], ["O", 0.1751, 0.9977, 0.6068], ["O", 0.2833, 0.4869, 0.6415], ["O", 0.5226, 0.0008, 0.9239], ["Y", 0.5203, 0.9489, 0.3035], ["O", 0.847, 0.8749, 0.5688], ["Y", 0.5976, 0.1713, 0.8202], ["Y", 0.3175, 0.7124, 0.2453], ["O", 0.7039, 0.3182, 0.1264], ["O", 0.4048, 0.0811, 0.1882], ["O", 0.6333, 0.5491, 0.2632], ["O", 0.9999, 0.0854, 0.9929], ["O", 0.3808, 0.7532, 0.6539], ["O", 0.7537, 0.5564, 0.0439], ["O", 0.2904, 0.5211, 0.8777], ["Y", 0.8452, 0.7054, 0.6643], ["Y", 0.672, 0.6332, 0.4318], ["O", 0.5204, 0.2309, 0.3817], ["O", 0.8447, 0.3524, 0.3792], ["O", 0.7547, 0.0535, 0.8121], ["B", 0.1729, 0.4127, 0.4026], ["O", 0.7112, 0.0784, 0.0605], ["O", 0.6448, 0.8202, 0.3876], ["Y", 0.8988, 0.3048, 0.7577], ["O", 0.9619, 0.8596, 0.2959], ["Y", 0.5453, 0.2094, 0.1373], ["Y", 0.4496, 0.6602, 0.8259], ["O", 0.6597, 0.6842, 0.6141], ["Y", 0.6307, 0.4384, 0.9606], ["O", 0.8723, 0.0763, 0.1932], ["O", 0.9475, 0.3279, 0.1592], ["O", 0.2302, 0.5835, 0.1234], ["Y", 0.8866, 0.6877, 0.0052], ["Y", 0.0053, 0.9508, 0.8514], ["O", 0.0155, 0.8341, 0.0086], ["O", 0.8472, 0.8015, 0.836], ["Y", 0.1437, 0.1992, 0.6058], ["O", 0.0441, 0.3639, 0.6534], ["Y", 0.3891, 0.3799, 0.7562], ["O", 0.8648, 0.6191, 0.4329], ["O", 0.8715, 0.1077, 0.4448], ["O", 0.341, 0.7994, 0.9116], ["O", 0.4349, 0.3508, 0.1908], ["O", 0.1251, 0.5268, 0.412], ["Y", 0.9759, 0.2117, 0.3178], ["Y", 0.1556, 0.196, 0.9313], ["Y", 0.8037, 0.4592, 0.2154], ["Y", 0.664, 0.4318, 0.6593], ["O", 0.214, 0.0119, 0.9049], ["B", 0.5138, 0.9458, 0.8126], ["Y", 0.1766, 0.7233, 0.9774], ["O", 0.8444, 0.4953, 0.6791], ["O", 0.0079, 0.331, 0.9189], ["O", 0.7625, 0.2522, 0.6268], ["Y", 0.2806, 0.6356, 0.5282], ["Y", 0.02, 0.6843, 0.3361], ["O", 0.2891, 0.4029, 0.3712], ["Y", 0.7093, 0.9124, 0.9311], ["O", 0.5184, 0.2653, 0.6699]]}, "structure_after_r2scan": {"lattice_angstrom": [[11.542, 0.07, -0.147], [0.07, 11.151, 0.062], [-0.147, 0.062, 11.522]], "sites_fractional": [["O", 0.2295, 0.2685, 0.7758], ["O", 0.1369, 0.0838, 0.2783], ["Y", 0.1295, 0.4879, 0.7697], ["O", 0.6797, 0.0586, 0.2582], ["Y", 0.4778, 0.4348, 0.3569], ["Y", 0.4641, 0.1254, 0.5431], ["N", 0.5444, 0.4953, 0.7942], ["Y", 0.2224, 0.968, 0.4303], ["O", 0.046, 0.581, 0.9326], ["O", 0.2136, 0.309, 0.0809], ["Y", 0.3642, 0.94, 0.0486], ["O", 0.9843, 0.1205, 0.7258], ["Y", 0.0715, 0.4521, 0.0795], ["O", 0.6433, 0.0367, 0.524], ["O", 0.216, 0.8509, 0.134], ["Y", 0.9612, 0.4578, 0.5097], ["Y", 0.6074, 0.6899, 0.1342], ["Y", 0.8108, 0.9278, 0.3863], ["O", 0.4979, 0.5817, 0.0208], ["Y", 0.2796, 0.914, 0.7453], ["O", 0.4157, 0.6198, 0.3986], ["Y", 0.3553, 0.4496, 0.0473], ["Y", 0.8603, 0.2254, 0.0285], ["B", 0.7555, 0.0668, 0.1683], ["O", 0.5706, 0.8309, 0.8065], ["O", 0.9646, 0.5896, 0.1766], ["O", 0.4143, 0.9357, 0.4558], ["O", 0.1996, 0.7704, 0.3896], ["N", 0.0523, 0.6359, 0.6287], ["N", 0.4658, 0.0021, 0.7124], ["Y", 0.2859, 0.2209, 0.2777], ["N", 0.4632, 0.8198, 0.1754], ["O", 0.7426, 0.3031, 0.876], ["Y", 0.7061, 0.2365, 0.4436], ["N", 0.0974, 0.3131, 0.4295], ["O", 0.4948, 0.2869, 0.9578], ["O", 0.7494, 0.8044, 0.0792], ["O", 0.6258, 0.4362, 0.4788], ["O", 0.2914, 0.1548, 0.4657], ["N", 0.1201, 0.7983, 0.7812], ["Y", 0.5426, 0.8455, 0.5905], ["Y", 0.0452, 0.9596, 0.1513], ["Y", 0.8187, 0.0526, 0.6318], ["B", 0.0869, 0.7231, 0.6989], ["O", 0.1778, 0.0013, 0.6044], ["O", 0.278, 0.481, 0.6397], ["O", 0.5232, 0.9999, 0.9208], ["Y", 0.5219, 0.9503, 0.3046], ["O", 0.8482, 0.8699, 0.5674], ["Y", 0.5975, 0.1727, 0.8225], ["Y", 0.3172, 0.714, 0.2461], ["O", 0.7067, 0.3194, 0.1281], ["O", 0.4066, 0.0836, 0.1855], ["O", 0.6318, 0.5473, 0.2638], ["O", 0.9987, 0.0858, 0.995], ["O", 0.3776, 0.7518, 0.6546], ["O", 0.7547, 0.5577, 0.0462], ["O", 0.2932, 0.525, 0.8755], ["Y", 0.8448, 0.7035, 0.6699], ["Y", 0.6773, 0.63, 0.4301], ["O", 0.5222, 0.2269, 0.3787], ["O", 0.8448, 0.3539, 0.3799], ["O", 0.7517, 0.0534, 0.8085], ["B", 0.1711, 0.4107, 0.404], ["O", 0.7129, 0.0801, 0.0559], ["O", 0.6488, 0.8177, 0.3809], ["Y", 0.8959, 0.3033, 0.7578], ["O", 0.9625, 0.8643, 0.2955], ["Y", 0.5494, 0.2106, 0.1398], ["Y", 0.4483, 0.6612, 0.8296], ["O", 0.661, 0.6787, 0.6117], ["Y", 0.6315, 0.44, 0.9624], ["O", 0.8714, 0.08, 0.1921], ["O", 0.9504, 0.3292, 0.163], ["O", 0.2341, 0.5827, 0.1214], ["Y", 0.8892, 0.6868, 0.0066], ["Y", 0.0065, 0.9516, 0.8525], ["O", 0.0175, 0.8323, 0.0104], ["O", 0.8469, 0.8007, 0.8381], ["Y", 0.1469, 0.2028, 0.6077], ["O", 0.0397, 0.3616, 0.6578], ["Y", 0.3895, 0.38, 0.7579], ["O", 0.8658, 0.6177, 0.4191], ["O", 0.8682, 0.1066, 0.4464], ["O", 0.3406, 0.8018, 0.9118], ["O", 0.4354, 0.3522, 0.1918], ["O", 0.1262, 0.5291, 0.4133], ["Y", 0.9741, 0.2108, 0.3228], ["Y", 0.1514, 0.1969, 0.9324], ["Y", 0.8075, 0.4626, 0.2168], ["Y", 0.6604, 0.4378, 0.6609], ["O", 0.2071, 0.0112, 0.9006], ["B", 0.5125, 0.9437, 0.8114], ["Y", 0.1783, 0.7233, 0.9759], ["O", 0.8416, 0.4949, 0.6764], ["O", 0.0048, 0.332, 0.9213], ["O", 0.7601, 0.2525, 0.6268], ["Y", 0.2783, 0.6352, 0.5272], ["Y", 0.0215, 0.686, 0.3338], ["O", 0.2838, 0.3998, 0.3666], ["Y", 0.7095, 0.9124, 0.9298], ["O", 0.5166, 0.2664, 0.6703]]}, "run_times": ["r²SCAN and HSE06 on the channel's crystal in our DFT code (8 atoms): 8 s on 16 vCPUs (Intel Xeon).", "melt, quench and vibrations of the glass with PET-MAD, 6 runs (102 atoms): 840 to 2,769 s each on 4 vCPUs (AMD EPYC, Intel Xeon).", "r²SCAN relaxation of the glass in our DFT code, 6 runs (102 atoms): 147 to 374 s each on 16 vCPUs (AMD EPYC, Intel Xeon).", "levels of the glass in our DFT code, once with HSE06 and twice with dielectric-dependent PBE0, 6 runs (102 atoms): 163 to 333 s each on 16 vCPUs (AMD EPYC, Intel Xeon).", "melt and quench of the insulator on the channel with PET-MAD, 10 runs (274 atoms): 671 to 1,818 s each on 16 vCPUs (AMD EPYC, Intel Xeon).", "r²SCAN relaxation of the stack in our DFT code, 10 runs (370 atoms): 213 to 967 s each on 16 vCPUs (AMD EPYC, Intel Xeon)."]}